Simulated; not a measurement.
{"formula": "NaAgTiCl6", "space_group": "P312", "property": "electric field gradients and quadrupole couplings", "method": {"name": "r²SCAN+rVV10", "program": "dft", "known_error": "In our tests on 74 crystals, 83 quadrupole couplings of various elements lay typically 10% from the measured ones, and within 25% four times in five, though small ones can be far off."}, "notes": ["The gradients are for atoms at rest. Vzz is the tensor's principal value of largest size. A coupling is the size of eQVzz/h, for the isotope's tabulated quadrupole moment Q (Stone, IAEA, INDC(NDS)-0833, 2021).", "The remaining notes are on the crystal's structure and ground state.", "r²SCAN+rVV10 puts Cu's and Ag's filled d levels too high, so such a compound's gap is typically 1 to 2 eV too narrow, and can close."], "values": {"sites": {"Na": {"Vzz_1e21_V_per_m2": -0.029, "asymmetry": 0.0, "isotope": "23Na", "quadrupole_coupling_size_MHz": 0.072, "highest_NQR_line_MHz": 0.036}, "Ag": {"Vzz_1e21_V_per_m2": 2.54, "asymmetry": 0.0}, "Ti": {"Vzz_1e21_V_per_m2": -0.28, "asymmetry": 0.0, "isotope": "49Ti", "quadrupole_coupling_size_MHz": 1.68, "highest_NQR_line_MHz": 0.36}, "Cl": {"Vzz_1e21_V_per_m2": 7.97, "asymmetry": 0.78, "Vzz_axis": "towards a neighbouring Ti", "isotope": "35Cl", "quadrupole_coupling_size_MHz": 15.8, "highest_NQR_line_MHz": 8.63}}}, "structure": {"cell": {"a": 6.545, "c": 5.843}, "sites": [["Na", "1a", 0, 0, 0], ["Ag", "1d", "1/3", "2/3", 0.5], ["Ti", "1f", "2/3", "1/3", 0.5], ["Cl", "6l", 0.3744, 0.0401, 0.7344]], "relaxed_in": "r²SCAN+rVV10", "starting_structure": "a calculated one from the Alexandria database"}, "ground_state": {"method": "r²SCAN+rVV10", "program": "dft", "energy_above_hull_meV_per_atom": 31, "magnetic_order": "none"}, "notes_on_the_results": {"notes": ["By Löwdin's projections, Cl's p orbital along the axis of Vzz holds 1.74 electrons, and the two across it 1.87 each on average. These counts move charge from anions to cations, so they compare only between sites with like neighbours, and to about 0.03 electron. In our tests an imbalance of under 0.2 electron followed the gradient poorly."]}, "run_times": {"this_property": ["r²SCAN+rVV10 single point with electric field gradients (9 atoms, 252 k-points): 27 s on 4 vCPUs (Intel Xeon).", "r²SCAN+rVV10 single point (9 atoms, 252 k-points): 42 s on 4 vCPUs (Intel Xeon).", "Together these used 4.6 vCPU-minutes."]}}